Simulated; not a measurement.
{"reaction": "Pd(acac)2 + NH3 → Pd(NH2)(acac) + Hacac", "what": "Exchange of acac in bis(acetylacetonato)palladium with NH3, in the gas", "ligands": {"acac": "acetylacetonato", "NH2": "amido"}, "about": "Each species is calculated as one uncharged molecule in vacuum, in its lowest form found, whatever its form in a real solid, liquid or vapour. Molecules are chosen to fill series, and some have never been made.", "series": ["Exchange of acac in M(acac)2 with NH3, in the gas", "Exchange of acac in Pd(acac)2 with a co-reactant, in the gas"], "method": {"program": "Our DFT code, in Gaussian basis sets, with all electrons and scalar relativity (X2C).", "structures": "Shapes, conformers and spins were searched with the learned potential OrbMol-v2. The lowest few of each spin were then relaxed in PBE0-D3(BJ), which also gave the harmonic vibrations. That used x2c-TZVPPall on C and H, and the energies' basis on other atoms.", "energies": "Single points on those structures, each with a search for lower electronic states, in x2c-TZVPPall (quadruple zeta from K on) with added diffuse functions, and with no counterpoise correction. Open shells are unrestricted, and so is a singlet where that lowers it. Each species has the spin that is lowest in ωB97M-V, which is the main method. ωB97M(2) is a double hybrid. Its second-order term can fail badly for a partly filled d shell, above all in the first row.", "CCSD(T)": "On restricted Hartree–Fock orbitals, in x2c-TZVPPall, plus MP2's change on going to x2c-QZVPPall with added diffuse functions. Hf to Hg instead have cc-pwCVTZ-PP and cc-pwCVQZ-PP, with core potentials. The valence is correlated, with any shells just under it, and the rest is frozen. It isn't extrapolated to a complete basis.", "ωB97M-V in PySCF": "A repeat in a second code, PySCF, on the same structures, in def2-TZVPPD, which has core potentials beyond Kr and otherwise no relativity.", "thermal_terms": "An ideal gas at 1 bar, of rigid rotors with PBE0-D3(BJ)'s unscaled harmonic vibrations. The entropy of modes under about 100 cm⁻¹ is damped by Grimme's formula. Only one conformer counts, so entropies and free energies of floppy molecules are rough. All the methods share these terms, and the spin–orbit shift.", "charges_and_bond_orders": "Intrinsic charges and spin populations come from our DFT code's own form of intrinsic atomic orbitals, and bond orders are Wiberg–Mayer indices in similar orbitals.", "spin_orbit_coupling": "Its shift is that of self-consistent two-component PBE0, in a triple-zeta basis with spin–orbit core potentials on heavy atoms. A light degenerate radical has its first-order lowering instead, and a free F, Cl or Br atom has its hydride's shift plus that lowering (an atom's from our DFT code's built-in PBE atom)."}, "check_against_measurements": "This reaction counts as unchecked, as the check had too few cases like it. On 30 measured exchange enthalpies (nearly all the mean, per ligand, of replacing all of a centre's halides, methyls or hydrides with HF or water), ωB97M-V is off by a mean of 5 kJ/mol (11%), and passes the marks that were set beforehand.", "check_of_the_search": "Of 139 random reactions that were searched again, with 2.5 times the effort and other random starts, 0 of 263 species and 2 of 32 saddles came out over 4 kJ/mol lower. The largest fall in a barrier was 41 kJ/mol (13%). The reaction enthalpies moved by a mean of 0.1 kJ/mol (0.04%). That leaves out 1 whose repeat hadn't ended.", "products_less_reactants": {"enthalpy_at_298_K_kJ_per_mol": {"ωB97M-V": 166.5, "PBE0-D3(BJ)": 160.7, "r²SCAN-D4": 171.9, "ωB97M(2)": 176.9, "CCSD(T)": 171.4, "ωB97M-V in PySCF": 166.0}, "agreement": "The 6 values agree on its sign. They span 16 kJ/mol, or 10% of ωB97M-V's.", "its_parts_kJ_per_mol": {"ωB97M-V electronic energy": 170.0, "spin–orbit shift": -0.4, "PBE0-D3(BJ) zero-point energy": 0.3, "heating to 298 K": -3.3}, "PBE0-D3(BJ)_entropy_at_298_K_J_per_mol_K": 70, "ωB97M-V_Gibbs_energy_at_1_bar_kJ_per_mol": {"298 K": 146, "500 K": 130, "700 K": 114}, "D3(BJ)_dispersion's_part_of_PBE0's_value_kJ_per_mol": 6.9}, "barrier": {"path": "One step, in the reactant's spin, in which one molecule of the co-reactant binds to the centre, and passes a hydrogen to the leaving ligand's donor atom. No other mechanism was searched, and one may be faster. Any complex of the two reactants isn't calculated here. Where a Lewis acid meets a base such as NH3 or H2O, the barrier from their complex can be higher by 100 kJ/mol or more.", "no_result": "In 32 tries the learned potential OrbMol-v2 found no saddle point that joins these reactants and products. That doesn't show that there is none."}, "species": [{"species": "Pd(acac)2", "name": "bis(acetylacetonato)palladium", "formula": "C10H14O4Pd", "spin": "singlet", "spins_tried": ["singlet", "triplet"], "starts_relaxed": {"by the learned potential": 38, "by DFT, until clearly higher": 3}, "in_PBE0-D3(BJ)": {"bonds_to_the_centre": [{"ligand": "acac", "count": 2, "binds": "by 2 of its 2 possible donor atoms", "distances_Å": {"Pd–O": [1.977, 1.977]}, "sum_of_those_bonds'_orders": 0.8, "ligand's_intrinsic_charge_e": -0.44}], "angles_degrees": {"O–Pd–O": [86, 94, 180]}, "centre's_charge_e": {"intrinsic": 0.88, "Bader": 1.0}, "dipole_moment_D": 0.0, "highest_filled_level_eV": -6.23, "orbital_gap_eV": 5.05, "zero_point_energy_kJ_per_mol": 596.9, "entropy_at_298_K_J_per_mol_K": 541, "strongest_harmonic_infrared_bands_[cm⁻¹,km/mol]": [[1453, 303], [1471, 152], [1508, 241], [1571, 646], [1638, 1031]], "atoms_Å": "Pd 0.000 0.000 0.000; C 3.077 0.939 2.755; C 2.403 0.389 1.534; O 1.157 0.599 1.488; C 3.168 -0.285 0.578; C 2.682 -0.847 -0.604; C 3.636 -1.538 -1.533; O 1.482 -0.841 -1.003; H 4.145 0.735 2.766; H 2.912 2.017 2.799; H 2.614 0.507 3.644; H 4.226 -0.378 0.771; H 4.656 -1.533 -1.155; H 3.606 -1.046 -2.506; H 3.307 -2.568 -1.682; C -3.637 1.536 1.533; C -2.683 0.845 0.605; O -1.482 0.840 1.004; C -3.168 0.283 -0.578; C -2.403 -0.389 -1.534; C -3.076 -0.938 -2.756; O -1.156 -0.598 -1.488; H -3.604 1.047 2.508; H -3.310 2.567 1.679; H -4.658 1.528 1.157; H -4.227 0.376 -0.770; H -4.146 -0.743 -2.762; H -2.901 -2.014 -2.808; H -2.621 -0.495 -3.644"}}, {"species": "NH3", "name": "ammonia", "formula": "H3N", "smiles": "N", "spin": "singlet"}, {"species": "Pd(NH2)(acac)", "name": "(acetylacetonato)(amido)palladium", "formula": "C5H9NO2Pd", "spin": "singlet", "spins_tried": ["singlet", "triplet"], "starts_relaxed": {"by the learned potential": 66, "by DFT, until clearly higher": 3}, "in_PBE0-D3(BJ)": {"bonds_to_the_centre": [{"ligand": "NH2", "count": 1, "distances_Å": {"Pd–N": 1.91}, "bond_order": 0.88, "relaxed_force_constant_N_per_m": 307, "ligand's_intrinsic_charge_e": -0.33}, {"ligand": "acac", "count": 1, "binds": "by 2 of its 2 possible donor atoms", "distances_Å": {"Pd–O": [1.977, 2.023]}, "sum_of_those_bonds'_orders": 0.78, "ligand's_intrinsic_charge_e": -0.45}], "angles_degrees": {"N–Pd–O": [100, 166], "O–Pd–O": [94]}, "centre's_charge_e": {"intrinsic": 0.78, "Bader": 0.83}, "dipole_moment_D": 3.04, "highest_filled_level_eV": -6.43, "orbital_gap_eV": 4.04, "zero_point_energy_kJ_per_mol": 365.0, "entropy_at_298_K_J_per_mol_K": 436, "strongest_harmonic_infrared_bands_[cm⁻¹,km/mol]": [[631, 133], [1450, 186], [1506, 121], [1564, 362], [1646, 412]], "atoms_Å": "Pd 0.000 0.000 0.000; N -1.078 -1.177 1.048; H -0.612 -1.611 1.840; H -1.927 -0.771 1.430; C 1.379 3.282 2.283; C 1.179 2.384 1.097; O 0.456 1.369 1.352; C 1.772 2.720 -0.116; C 1.681 1.992 -1.312; C 2.389 2.505 -2.530; O 1.043 0.918 -1.470; H 2.001 4.142 2.046; H 0.406 3.625 2.641; H 1.839 2.711 3.091; H 2.356 3.628 -0.137; H 1.657 2.675 -3.322; H 2.934 3.427 -2.338; H 3.081 1.742 -2.890"}}, {"species": "Hacac", "name": "acetylacetone (enol)", "formula": "C5H8O2", "smiles": "CC(=O)/C=C(/C)O", "spin": "singlet"}], "run_times": ["search over shapes, conformers and spins, with the learned potential OrbMol-v2, 4 runs (4 to 29 atoms): 11 to 267 s each on 4 vCPUs (AMD EPYC).", "PBE0-D3(BJ) relaxations and vibrations, in our DFT code (29 atoms): 434 s on 16 vCPUs (AMD EPYC).", "single points in four functionals, with PBE0's charges and bond orders, in our DFT code (29 atoms): 386 s on 16 vCPUs (AMD EPYC).", "PBE0-D3(BJ) relaxations and vibrations, in our DFT code, 2 runs (4 to 15 atoms): 7 to 47 s each on 4 vCPUs (AMD EPYC).", "single points in four functionals, with PBE0's charges and bond orders, in our DFT code, 2 runs (4 to 15 atoms): 15 to 66 s each on 4 vCPUs (AMD EPYC).", "PBE0-D3(BJ) relaxations and vibrations, in our DFT code (18 atoms): 401 s on 8 vCPUs (AMD EPYC).", "single points in four functionals, with PBE0's charges and bond orders, in our DFT code (18 atoms): 472 s on 8 vCPUs (AMD EPYC).", "PBE0 single points without and with spin–orbit coupling, in our DFT code (29 atoms): 27 s on 16 vCPUs (AMD EPYC).", "CCSD(T) in a triple-zeta basis, and MP2 in a quadruple-zeta one, in our DFT code (29 atoms): 101 s on one H100.", "PBE0 single points without and with spin–orbit coupling, in our DFT code, 2 runs (4 to 15 atoms): 3 to 7 s each on 4 vCPUs (AMD EPYC).", "CCSD(T) in a triple-zeta basis, and MP2 in a quadruple-zeta one, in our DFT code (4 atoms): 3 s on 4 vCPUs (AMD EPYC).", "PBE0 single points without and with spin–orbit coupling, in our DFT code (18 atoms): 25 s on 8 vCPUs (AMD EPYC).", "CCSD(T) in a triple-zeta basis, and MP2 in a quadruple-zeta one, in our DFT code, 2 runs (15 to 18 atoms): 54 to 721 s each on 16 vCPUs (AMD EPYC).", "search for the saddle point, with the learned potential OrbMol-v2 (33 atoms): 1,317 s on 4 vCPUs (AMD EPYC)."]}